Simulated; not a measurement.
{"formula": "TiCoSb", "space_group": "F-43m", "property": "relaxed structure and ground state", "method": {"name": "rVV10", "program": "VASP 6.6.1", "in_general": "The crystal is relaxed with density functional theory in VASP, a plane-wave PAW code, using rVV10, a nonlocal van der Waals functional, with spin. DFT starts from a learned potential's guess (PET-MAD or PET-OMat) where that lies near the starting structure, and from the starting structure too where the guess goes far. A few collinear magnetic orders are tried wherever a moment survives, and the relaxation keeps the starting symmetry unless such an order lowers it. All this is at 0 K, for perfectly ordered crystals, without zero-point energy, spin–orbit coupling or a Hubbard U. VASP gives the energies, forces and stresses, and our own optimiser moves the atoms and the cell, with the stress corrected for the finite cutoff."}, "structure": {"cell": {"a": 5.928}, "sites": [["Ti", "4a", 0, 0, 0], ["Co", "4c", 0.25, 0.25, 0.25], ["Sb", "4b", 0.5, 0.5, 0.5]], "relaxed_in": "rVV10", "starting_structure": "a calculated one from the Materials Project", "before_relaxation": {"space_group": "F-43m", "cell": {"a": 5.857}, "sites": [["Ti", "4a", 0, 0, 0], ["Co", "4c", 0.25, 0.25, 0.25], ["Sb", "4b", 0.5, 0.5, 0.5]]}}, "values": {"volume_Å3_per_atom": 17.36, "density_g_per_cm3": 7.29, "formation_energy_eV_per_atom": -0.562, "band_gap_eV": 1.05, "least_direct_gap_eV": 1.67, "magnetic_order": "none"}, "notes_on_the_results": {"notes": ["Relaxed TiCoSb: space group F-43m, 3 atoms in the primitive cell, 17.36 Å³ per atom, 7.29 g/cm³", "Neighbours: Ti has 4 Co at 2.57 Å and 6 Sb at 2.96 Å. Co has 4 Ti at 2.57 Å and 4 Sb at 2.57 Å. Sb has 4 Co at 2.57 Å and 6 Ti at 2.96 Å.", "Formation energy: −0.562 eV per atom, from hcp Ti (space group P6_3/mmc), ferromagnetic hcp Co (space group P6_3/mmc) and rhombohedral Sb (space group R-3m).", "Magnetism: no moments survive from a start with parallel spins.", "Band gap (rVV10): 1.05 eV, indirect, from Γ to X. The least direct gap is 1.67 eV, at a point near k = (0.21, 0.21, 0). Here k is in the reciprocal axes of the conventional cell."]}, "run_times": {"this_calculation": ["VASP, rVV10 single point, 2 runs (3 atoms): 26 s (7×7×7 k-mesh) and 5.0 min (5×5×5 k-mesh, spin-polarised, light settings) on 16 vCPUs (AMD EPYC).", "The learned potential PET-OMat, finite-difference Hessian to precondition DFT's relaxation (3 atoms): 8 s on 4 vCPUs (AMD EPYC).", "VASP, rVV10 relaxation (3 atoms, 5×5×5 k-mesh, 3 steps): 47 s on 16 vCPUs (Intel Xeon).", "VASP, rVV10 single point with band energies (3 atoms, 6×6×6 k-mesh, bands at 73 k-points): 40 s on 16 vCPUs (AMD EPYC).", "Together these used 1.8 vCPU-hours."]}}